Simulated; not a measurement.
{"pair": "Ga–Cs", "atomic_numbers": [31, 55], "series": ["Short-range repulsion between Ga and another atom", "Short-range repulsion between Cs and another atom"], "about": "The energy of two neutral atoms as they're pushed together, over that of the separate atoms in the same method. It sets how an ion scatters and slows in plasma etching, sputtering and implantation. Each value is that of the lowest electronic state found with the nuclei at rest. A real collision can be too fast to stay in that state, and can eject electrons, and in a solid the neighbours change the last few eV.", "method": "All-electron calculations in PySCF, spin-unrestricted, with scalar relativity (spin-free X2C), Gaussian nuclei, density fitting and no spin–orbit coupling. The basis is Dyall's uncontracted all-electron triple-zeta one, to which we added even-tempered diffuse functions, and d and f functions in its gaps. It has no counterpoise correction. Of the functionals, r²SCAN is the main one, and only ωB97M-V has a term for dispersion.", "search": "At each distance r²SCAN searched the spins and the numbers of filled σ, π, δ and φ orbitals, in the like double-zeta basis, with real orbitals and the symmetry C2v. It moved one electron at a time, tried the neighbouring distances' configurations and orbitals, and tried opposite spins on the two atoms. The other methods ranked up to twelve of its configurations within 2 eV of its lowest, in that basis. Its own lowest few and each of theirs were then run in the triple-zeta basis, where each method gives its lowest. They all start from r²SCAN's orbitals, so they can miss a state that it puts higher or lacks, as where Hartree–Fock would part the two spins further, or slide into another of the same symmetry. No solution's stability was tested, so one may be a saddle point, and too high. For each free atom, up to eight within 2 eV were run in every method. A d-block atom was also run from every high-spin filling of its s and d orbitals, and of their hybrids. Under about 100 eV, Hartree–Fock then made a like search of its own for the pair, and gives the lower of its two results. MP2 and CCSD(T) weren't run on that search's states.", "correlated_methods": "CCSD(T) is unrestricted MP2 in the triple-zeta basis, plus the difference between CCSD(T) and MP2 in the double-zeta one, without its highest empty orbitals. For the pair it's the lowest over the configurations that are lowest in r²SCAN, ωB97M-V or MP2. A run with an amplitude over 0.6 has broken down, and isn't counted, for the pair or for an atom. CCSD(T) also needs the same Hartree–Fock determinant in both bases. So under 100 eV it isn't given where a jump in the difference between their MP2 correlation energies suggests otherwise, as at about 0.2% of points. MP2 and CCSD(T) correlate the outer 22 of the 86 electrons, and are given only at distances where a gap still lies between those and the rest. In MP2 tests of four heavy pairs that freeze shallow shells, that raised the repulsion by up to 4% at 20 to 110 eV, and by up to 16% at a few eV.", "formulas": "ZBL, Kr–C and Molière aren't calculations of this pair. They're the general screened Coulomb formulas that simulators of sputtering and implantation use, with the last two on Firsov's screening length, as in SDTrimSP's manual (Mutzke et al., report IPP 2019-02).", "numerical_checks": "A sample of 89 pairs was searched again, about twice as widely. Atoms with open d shells are the hardest to search, and there is one such atom in 39 of those pairs, and two in 14. Of the sample's 1845 distances, the second search was over 0.05 eV lower at 5 (at worst by 0.08 eV, for Mg–La at 2.2 Å, or 4% of its energy of 2.11 eV), and the first at 4 (at worst by 0.12 eV, for Br–Zr at 2 Å, or 7.1% of its energy of -1.67 eV). At 24 test geometries of 12 pairs, a much finer grid, exact integrals on the same density, and dropping fewer nearly dependent functions each moved r²SCAN's repulsion by at most 0.004 eV, and at most 0.7%.", "lab_check": "This sort of pair hasn't been checked against measurements, which we have only for pairs of noble gases. Pairs of noble gases missed our check against 26 curves of 14 pairs, which were fitted to the scattering of fast beams between 1954 and 1974, and mostly come from one review (Leonas, Sov. Phys. Usp. 15, 266 (1973)). At the middles of those curves, from 0.4 to 78 eV, r²SCAN's closest approach is off by a mean 5.4% (the mark was 5%, the signed mean is +3.7% and the worst 13%), CCSD(T)'s by 5.4% and the ZBL formula's by 9.7%. In its changes between pairs, of a mean 0.61 Å, r²SCAN is off by 21% (the mark was a third), with the right sign in 219 of the 222 over 0.1 Å.", "free_atoms_in_r²SCAN": {"Ga": {"spin": 1, "highest_filled_level_eV": -3.18}, "Cs": {"spin": 1, "highest_filled_level_eV": -2.32}}, "energies_eV": [{"distance_Å": 0.3, "r²SCAN": 10065.0, "LDA": 10039.3, "PBE0": 10059.0, "ωB97M-V": 10064.9, "Hartree–Fock": 10077.6, "ZBL": 10470.4, "Kr–C": 9952.6, "Molière": 10557.0}, {"distance_Å": 0.35, "r²SCAN": 6804.3, "LDA": 6782.9, "PBE0": 6800.4, "ωB97M-V": 6805.4, "Hartree–Fock": 6818.7, "ZBL": 7017.1, "Kr–C": 6661.7, "Molière": 7391.1}, {"distance_Å": 0.4, "r²SCAN": 4766.9, "LDA": 4749.4, "PBE0": 4764.3, "ωB97M-V": 4768.6, "Hartree–Fock": 4781.9, "ZBL": 4867.2, "Kr–C": 4603.9, "Molière": 5336.5}, {"distance_Å": 0.45, "r²SCAN": 3349.5, "LDA": 3336.4, "PBE0": 3347.9, "ωB97M-V": 3351.6, "Hartree–Fock": 3360.5, "MP2": 3358.1, "CCSD(T)": 3358.3, "ZBL": 3470.1, "Kr–C": 3265.1, "Molière": 3938.5}, {"distance_Å": 0.5, "r²SCAN": 2414.9, "LDA": 2403.9, "PBE0": 2413.9, "ωB97M-V": 2416.9, "Hartree–Fock": 2425.1, "MP2": 2422.6, "CCSD(T)": 2422.7, "ZBL": 2530.1, "Kr–C": 2365.7, "Molière": 2954.0}, {"distance_Å": 0.6, "r²SCAN": 1356.1, "LDA": 1348.0, "PBE0": 1355.7, "ωB97M-V": 1358.6, "Hartree–Fock": 1365.9, "MP2": 1362.7, "CCSD(T)": 1363.3, "ZBL": 1417.2, "Kr–C": 1307.5, "Molière": 1719.5}, {"distance_Å": 0.7, "r²SCAN": 807.9, "LDA": 801.8, "PBE0": 808.0, "ωB97M-V": 810.2, "Hartree–Fock": 817.1, "MP2": 814.6, "CCSD(T)": 815.0, "ZBL": 836.6, "Kr–C": 761.9, "Molière": 1032.9}, {"distance_Å": 0.8, "r²SCAN": 489.3, "LDA": 484.4, "PBE0": 489.7, "ωB97M-V": 491.4, "Hartree–Fock": 497.7, "MP2": 494.4, "CCSD(T)": 495.1, "ZBL": 513.5, "Kr–C": 461.5, "Molière": 634.1}, {"distance_Å": 0.9, "r²SCAN": 300.2, "LDA": 296.5, "PBE0": 300.8, "ωB97M-V": 302.0, "Hartree–Fock": 306.8, "MP2": 303.6, "CCSD(T)": 304.2, "ZBL": 325.0, "Kr–C": 287.7, "Molière": 395.7}, {"distance_Å": 1.0, "r²SCAN": 190.3, "LDA": 187.5, "PBE0": 190.9, "ωB97M-V": 191.8, "Hartree–Fock": 195.6, "MP2": 192.6, "CCSD(T)": 193.1, "ZBL": 210.9, "Kr–C": 183.2, "Molière": 250.0}, {"distance_Å": 1.1, "r²SCAN": 125.2, "LDA": 122.9, "PBE0": 125.8, "ωB97M-V": 126.5, "Hartree–Fock": 129.6, "MP2": 126.7, "CCSD(T)": 127.2, "ZBL": 140.0, "Kr–C": 118.5, "Molière": 159.5}, {"distance_Å": 1.2, "r²SCAN": 84.72, "LDA": 82.87, "PBE0": 85.29, "ωB97M-V": 85.87, "Hartree–Fock": 88.75, "MP2": 85.86, "CCSD(T)": 86.37, "ZBL": 94.68, "Kr–C": 77.67, "Molière": 102.7}, {"distance_Å": 1.3, "r²SCAN": 58.36, "LDA": 56.77, "PBE0": 58.88, "ωB97M-V": 59.35, "Hartree–Fock": 62.09, "MP2": 59.25, "CCSD(T)": 59.77, "ZBL": 65.2, "Kr–C": 51.39, "Molière": 66.54}, {"distance_Å": 1.4, "r²SCAN": 40.55, "LDA": 39.19, "PBE0": 41.04, "ωB97M-V": 41.43, "Hartree–Fock": 44.01, "MP2": 41.3, "CCSD(T)": 41.81, "ZBL": 45.63, "Kr–C": 34.26, "Molière": 43.38}, {"distance_Å": 1.5, "r²SCAN": 28.29, "LDA": 27.13, "PBE0": 28.75, "ωB97M-V": 29.07, "Hartree–Fock": 31.47, "MP2": 28.97, "CCSD(T)": 29.43, "ZBL": 32.41, "Kr–C": 22.99, "Molière": 28.42}, {"distance_Å": 1.6, "r²SCAN": 19.78, "LDA": 18.81, "PBE0": 20.21, "ωB97M-V": 20.49, "Hartree–Fock": 22.68, "MP2": 20.43, "CCSD(T)": 20.82, "ZBL": 23.33, "Kr–C": 15.5, "Molière": 18.71}, {"distance_Å": 1.8, "r²SCAN": 9.671, "LDA": 8.986, "PBE0": 10.05, "ωB97M-V": 10.28, "Hartree–Fock": 12.05, "MP2": 10.29, "CCSD(T)": 10.55, "ZBL": 12.53, "Kr–C": 7.143, "Molière": 8.196}, {"distance_Å": 2.0, "r²SCAN": 4.599, "LDA": 4.114, "PBE0": 4.924, "ωB97M-V": 5.124, "Hartree–Fock": 6.57, "MP2": 5.19, "CCSD(T)": 5.358, "ZBL": 6.999, "Kr–C": 3.335, "Molière": 3.636}, {"distance_Å": 2.2, "r²SCAN": 1.967, "LDA": 1.617, "PBE0": 2.243, "ωB97M-V": 2.412, "Hartree–Fock": 3.597, "MP2": 2.496, "CCSD(T)": 2.616, "ZBL": 4.032, "Kr–C": 1.573, "Molière": 1.629}, {"distance_Å": 2.4, "r²SCAN": 0.577, "LDA": 0.325, "PBE0": 0.808, "ωB97M-V": 0.94, "Hartree–Fock": 1.909, "MP2": 1.028, "CCSD(T)": 1.123, "ZBL": 2.378, "Kr–C": 0.749, "Molière": 0.736}, {"distance_Å": 2.6, "r²SCAN": -0.146, "LDA": -0.319, "PBE0": 0.052, "ωB97M-V": 0.147, "Hartree–Fock": 0.934, "MP2": 0.237, "CCSD(T)": 0.313, "ZBL": 1.428, "Kr–C": 0.359, "Molière": 0.335}, {"distance_Å": 2.8, "r²SCAN": -0.495, "LDA": -0.599, "PBE0": -0.315, "ωB97M-V": -0.249, "Hartree–Fock": 0.387, "MP2": -0.157, "CCSD(T)": -0.099, "ZBL": 0.869, "Kr–C": 0.173, "Molière": 0.153}], "closest_approach": {"about": "The turning point of a head-on collision with that energy in the centre-of-mass frame, by interpolating each method's energies.", "values": [{"energy_eV": 1, "distance_Å": {"r²SCAN": 2.324, "LDA": 2.279, "PBE0": 2.365, "ωB97M-V": 2.389, "Hartree–Fock": 2.582, "MP2": 2.405, "CCSD(T)": 2.423, "ZBL": 2.743, "Kr–C": 2.322, "Molière": 2.323}, "formulas'_errors_in_%_of_r²SCAN's_distance": {"ZBL": 18.0, "Kr–C": -0.1, "Molière": -0.1}, "of_the_methods_but_Hartree–Fock": {"spread_in_%_of_r²SCAN's_distance": 6.2, "against_ZBL": "all stop the atoms closer together"}}, {"energy_eV": 3, "distance_Å": {"r²SCAN": 2.106, "LDA": 2.073, "PBE0": 2.13, "ωB97M-V": 2.145, "Hartree–Fock": 2.259, "MP2": 2.152, "CCSD(T)": 2.164, "ZBL": 2.311, "Kr–C": 2.028, "Molière": 2.048}, "formulas'_errors_in_%_of_r²SCAN's_distance": {"ZBL": 9.8, "Kr–C": -3.7, "Molière": -2.8}, "of_the_methods_but_Hartree–Fock": {"spread_in_%_of_r²SCAN's_distance": 4.3, "against_ZBL": "all stop the atoms closer together"}}, {"energy_eV": 10, "distance_Å": {"r²SCAN": 1.791, "LDA": 1.771, "PBE0": 1.801, "ωB97M-V": 1.808, "Hartree–Fock": 1.861, "MP2": 1.808, "CCSD(T)": 1.816, "ZBL": 1.876, "Kr–C": 1.713, "Molière": 1.751}, "formulas'_errors_in_%_of_r²SCAN's_distance": {"ZBL": 4.8, "Kr–C": -4.4, "Molière": -2.2}, "of_the_methods_but_Hartree–Fock": {"spread_in_%_of_r²SCAN's_distance": 2.5, "against_ZBL": "all stop the atoms closer together"}}, {"energy_eV": 30, "distance_Å": {"r²SCAN": 1.484, "LDA": 1.473, "PBE0": 1.488, "ωB97M-V": 1.491, "Hartree–Fock": 1.514, "MP2": 1.49, "CCSD(T)": 1.494, "ZBL": 1.523, "Kr–C": 1.433, "Molière": 1.487}, "formulas'_errors_in_%_of_r²SCAN's_distance": {"ZBL": 2.7, "Kr–C": -3.4, "Molière": 0.2}, "of_the_methods_but_Hartree–Fock": {"spread_in_%_of_r²SCAN's_distance": 1.5, "against_ZBL": "all stop the atoms closer together"}}, {"energy_eV": 100, "distance_Å": {"r²SCAN": 1.157, "LDA": 1.152, "PBE0": 1.158, "ωB97M-V": 1.16, "Hartree–Fock": 1.168, "MP2": 1.16, "CCSD(T)": 1.161, "ZBL": 1.186, "Kr–C": 1.14, "Molière": 1.206}, "formulas'_errors_in_%_of_r²SCAN's_distance": {"ZBL": 2.5, "Kr–C": -1.5, "Molière": 4.3}, "of_the_methods_but_Hartree–Fock": {"spread_in_%_of_r²SCAN's_distance": 0.8, "against_ZBL": "all stop the atoms closer together"}}, {"energy_eV": 300, "distance_Å": {"r²SCAN": 0.9, "LDA": 0.898, "PBE0": 0.901, "ωB97M-V": 0.901, "Hartree–Fock": 0.905, "MP2": 0.903, "CCSD(T)": 0.903, "ZBL": 0.918, "Kr–C": 0.891, "Molière": 0.96}, "formulas'_errors_in_%_of_r²SCAN's_distance": {"ZBL": 2.0, "Kr–C": -1.0, "Molière": 6.6}, "of_the_methods_but_Hartree–Fock": {"spread_in_%_of_r²SCAN's_distance": 0.6, "against_ZBL": "all stop the atoms closer together"}}, {"energy_eV": 1000, "distance_Å": {"r²SCAN": 0.658, "LDA": 0.657, "PBE0": 0.658, "ωB97M-V": 0.659, "Hartree–Fock": 0.66, "MP2": 0.659, "CCSD(T)": 0.659, "ZBL": 0.665, "Kr–C": 0.649, "Molière": 0.707}, "formulas'_errors_in_%_of_r²SCAN's_distance": {"ZBL": 1.1, "Kr–C": -1.4, "Molière": 7.4}, "of_the_methods_but_Hartree–Fock": {"spread_in_%_of_r²SCAN's_distance": 0.4, "against_ZBL": "all stop the atoms closer together"}}, {"energy_eV": 3000, "distance_Å": {"r²SCAN": 0.4664, "LDA": 0.4658, "PBE0": 0.4663, "ωB97M-V": 0.4665, "Hartree–Fock": 0.4669, "MP2": 0.4668, "CCSD(T)": 0.4668, "ZBL": 0.4726, "Kr–C": 0.4628, "Molière": 0.4973}, "formulas'_errors_in_%_of_r²SCAN's_distance": {"ZBL": 1.3, "Kr–C": -0.8, "Molière": 6.6}, "of_the_methods_but_Hartree–Fock": {"spread_in_%_of_r²SCAN's_distance": 0.2, "against_ZBL": "all stop the atoms closer together"}}]}, "momentum_transfer_cross_section": {"about": "The classical scattering integral of 1 − cos θ over the impact area, at that energy in the centre-of-mass frame, by our own quadrature. A calculated curve counts only where it's positive, so the pair's attraction is left out. The nuclear stopping is the energy that the moving atom loses to one at rest, integrated over the impact area, and so is that area times half its loss in a head-on collision. It's for the elements' mean masses, and leaves out electronic stopping.", "values": [{"energy_eV": 100, "area_Å²": {"r²SCAN": 4.93, "LDA": 4.88, "PBE0": 4.94, "ωB97M-V": 4.96, "Hartree–Fock": 5.04, "MP2": 4.95, "CCSD(T)": 4.97, "ZBL": 5.13, "Kr–C": 4.7, "Molière": 5.18}, "formulas'_errors_in_%_of_r²SCAN's_area": {"ZBL": 4.1, "Kr–C": -4.7, "Molière": 5.2}, "nuclear_stopping": {"Ga on Cs": {"energy_in_the_laboratory_eV": 152, "eV_Å²": {"r²SCAN": 339.0, "ZBL": 353.0}}, "Cs on Ga": {"energy_in_the_laboratory_eV": 291, "eV_Å²": {"r²SCAN": 646.0, "ZBL": 673.0}}}}, {"energy_eV": 300, "area_Å²": {"r²SCAN": 3.01, "LDA": 2.99, "PBE0": 3.01, "ωB97M-V": 3.02, "Hartree–Fock": 3.04, "MP2": 3.03, "CCSD(T)": 3.03, "ZBL": 3.15, "Kr–C": 2.95, "Molière": 3.38}, "formulas'_errors_in_%_of_r²SCAN's_area": {"ZBL": 4.5, "Kr–C": -1.9, "Molière": 12.4}, "nuclear_stopping": {"Ga on Cs": {"energy_in_the_laboratory_eV": 457, "eV_Å²": {"r²SCAN": 622.0, "ZBL": 650.0}}, "Cs on Ga": {"energy_in_the_laboratory_eV": 872, "eV_Å²": {"r²SCAN": 1190.0, "ZBL": 1240.0}}}}, {"energy_eV": 1000, "area_Å²": {"r²SCAN": 1.67, "LDA": 1.67, "PBE0": 1.67, "ωB97M-V": 1.68, "Hartree–Fock": 1.68, "MP2": 1.68, "CCSD(T)": 1.68, "ZBL": 1.71, "Kr–C": 1.63, "Molière": 1.92}, "formulas'_errors_in_%_of_r²SCAN's_area": {"ZBL": 2.4, "Kr–C": -2.8, "Molière": 14.9}, "nuclear_stopping": {"Ga on Cs": {"energy_in_the_laboratory_eV": 1525, "eV_Å²": {"r²SCAN": 1150.0, "ZBL": 1180.0}}, "Cs on Ga": {"energy_in_the_laboratory_eV": 2906, "eV_Å²": {"r²SCAN": 2190.0, "ZBL": 2250.0}}}}, {"energy_eV": 3000, "area_Å²": {"r²SCAN": 0.877, "LDA": 0.875, "PBE0": 0.877, "ωB97M-V": 0.878, "Hartree–Fock": 0.88, "MP2": 0.88, "CCSD(T)": 0.88, "ZBL": 0.901, "Kr–C": 0.862, "Molière": 1.01}, "formulas'_errors_in_%_of_r²SCAN's_area": {"ZBL": 2.7, "Kr–C": -1.8, "Molière": 15.7}, "nuclear_stopping": {"Ga on Cs": {"energy_in_the_laboratory_eV": 4574, "eV_Å²": {"r²SCAN": 1810.0, "ZBL": 1860.0}}, "Cs on Ga": {"energy_in_the_laboratory_eV": 8719, "eV_Å²": {"r²SCAN": 3450.0, "ZBL": 3550.0}}}}]}, "electronic_states": {"about": "In r²SCAN. The screening is the energy as a share of the bare nuclei's repulsion. The spin is the excess of electrons with one spin over those with the other, or 2S. Where S² is well over S(S + 1), the determinant mixes several spin states, and its spin needn't be the true ground state's. Other methods' spins are given where their lowest configuration's differs. A dipole is positive if the second atom's end is. The next configuration's energy is over the lowest's, and is given only where one that was run lies within 1 eV. It has to differ in its numbers of σ, π, δ or φ electrons, or of doubly filled orbitals.", "values": [{"distance_Å": 0.3, "screening": 0.123, "electrons": "32 σ, 36 π, 14 δ, 4 φ", "spin": 2, "S²": 2.01, "highest_filled_level_eV": -2.45, "dipole_D": 0.34, "next_configuration_eV": 0.62, "starts_tried": 16}, {"distance_Å": 0.35, "screening": 0.097, "electrons": "32 σ, 36 π, 14 δ, 4 φ", "spin": 0, "S²": 1.0, "highest_filled_level_eV": -2.6, "dipole_D": 0.42, "spin_in_other_methods": {"LDA": 2, "PBE0": 2, "ωB97M-V": 2, "Hartree–Fock": 2}, "next_configuration_eV": 0.69, "starts_tried": 17}, {"distance_Å": 0.4, "screening": 0.0777, "electrons": "32 σ, 36 π, 14 δ, 4 φ", "spin": 0, "S²": 1.0, "highest_filled_level_eV": -1.98, "dipole_D": 0.36, "spin_in_other_methods": {"LDA": 2, "PBE0": 2, "ωB97M-V": 2, "Hartree–Fock": 2}, "next_configuration_eV": 0.64, "starts_tried": 25}, {"distance_Å": 0.45, "screening": 0.0614, "electrons": "33 σ, 36 π, 14 δ, 3 φ", "spin": 4, "S²": 6.0, "highest_filled_level_eV": -3.12, "dipole_D": -0.29, "next_configuration_eV": 0.5, "starts_tried": 33}, {"distance_Å": 0.5, "screening": 0.0492, "electrons": "34 σ, 36 π, 14 δ, 2 φ", "spin": 4, "S²": 6.01, "highest_filled_level_eV": -3.98, "dipole_D": -1.94, "starts_tried": 31}, {"distance_Å": 0.6, "screening": 0.0331, "electrons": "35 σ, 37 π, 14 δ", "spin": 4, "S²": 6.0, "highest_filled_level_eV": -3.13, "dipole_D": 1.98, "next_configuration_eV": 0.38, "starts_tried": 27}, {"distance_Å": 0.7, "screening": 0.023, "electrons": "36 σ, 37 π, 13 δ", "spin": 2, "S²": 2.15, "highest_filled_level_eV": -3.1, "dipole_D": 1.54, "next_configuration_eV": 0.03, "starts_tried": 25}, {"distance_Å": 0.8, "screening": 0.0159, "electrons": "36 σ, 38 π, 12 δ", "spin": 2, "S²": 2.03, "highest_filled_level_eV": -3.17, "dipole_D": 1.66, "next_configuration_eV": 0.91, "starts_tried": 20}, {"distance_Å": 0.9, "screening": 0.011, "electrons": "36 σ, 38 π, 12 δ", "spin": 2, "S²": 2.02, "highest_filled_level_eV": -3.2, "dipole_D": 2.54, "starts_tried": 18}, {"distance_Å": 1.0, "screening": 0.00775, "electrons": "36 σ, 38 π, 12 δ", "spin": 2, "S²": 2.02, "highest_filled_level_eV": -3.3, "dipole_D": 3.56, "starts_tried": 17}, {"distance_Å": 1.1, "screening": 0.00561, "electrons": "36 σ, 38 π, 12 δ", "spin": 2, "S²": 2.02, "highest_filled_level_eV": -3.39, "dipole_D": 4.35, "starts_tried": 17}, {"distance_Å": 1.2, "screening": 0.00414, "electrons": "36 σ, 38 π, 12 δ", "spin": 2, "S²": 2.02, "highest_filled_level_eV": -3.44, "dipole_D": 4.93, "starts_tried": 16}, {"distance_Å": 1.3, "screening": 0.00309, "electrons": "36 σ, 38 π, 12 δ", "spin": 2, "S²": 2.01, "highest_filled_level_eV": -3.45, "dipole_D": 5.35, "starts_tried": 16}, {"distance_Å": 1.4, "screening": 0.00231, "electrons": "36 σ, 38 π, 12 δ", "spin": 2, "S²": 2.01, "highest_filled_level_eV": -3.44, "dipole_D": 5.68, "starts_tried": 16}, {"distance_Å": 1.5, "screening": 0.00173, "electrons": "36 σ, 38 π, 12 δ", "spin": 2, "S²": 2.01, "highest_filled_level_eV": -3.4, "dipole_D": 5.94, "starts_tried": 16}, {"distance_Å": 1.6, "screening": 0.00129, "electrons": "36 σ, 38 π, 12 δ", "spin": 2, "S²": 2.01, "highest_filled_level_eV": -3.35, "dipole_D": 6.14, "starts_tried": 16}, {"distance_Å": 1.8, "screening": 0.000709, "electrons": "36 σ, 38 π, 12 δ", "spin": 2, "S²": 2.01, "highest_filled_level_eV": -3.19, "dipole_D": 6.37, "starts_tried": 15}, {"distance_Å": 2.0, "screening": 0.000375, "electrons": "36 σ, 38 π, 12 δ", "spin": 2, "S²": 2.01, "highest_filled_level_eV": -3.02, "dipole_D": 6.5, "starts_tried": 11}, {"distance_Å": 2.2, "screening": 0.000176, "electrons": "36 σ, 38 π, 12 δ", "spin": 2, "S²": 2.01, "highest_filled_level_eV": -2.86, "dipole_D": 6.68, "next_configuration_eV": 0.99, "starts_tried": 11}, {"distance_Å": 2.4, "screening": 5.64e-05, "electrons": "36 σ, 38 π, 12 δ", "spin": 2, "S²": 2.01, "highest_filled_level_eV": -2.72, "dipole_D": 7.0, "next_configuration_eV": 0.97, "starts_tried": 15}, {"distance_Å": 2.6, "screening": -1.54e-05, "electrons": "36 σ, 38 π, 12 δ", "spin": 2, "S²": 2.01, "highest_filled_level_eV": -2.59, "dipole_D": 7.47, "next_configuration_eV": 0.78, "starts_tried": 15}, {"distance_Å": 2.8, "screening": -5.64e-05, "electrons": "36 σ, 38 π, 12 δ", "spin": 2, "S²": 2.01, "highest_filled_level_eV": -2.47, "dipole_D": 8.06, "next_configuration_eV": 0.44, "starts_tried": 15}]}, "convergence_with_the_basis": [{"distance_Å": 0.45, "r²SCAN_eV": {"double_zeta": 3406.4, "triple_zeta": 3349.5, "quadruple_zeta": 3336.5}, "triple_over_quadruple_in_%": 0.4}, {"distance_Å": 0.9, "r²SCAN_eV": {"double_zeta": 304.3, "triple_zeta": 300.2, "quadruple_zeta": 299.3}, "triple_over_quadruple_in_%": 0.3}, {"distance_Å": 1.5, "r²SCAN_eV": {"double_zeta": 28.52, "triple_zeta": 28.29, "quadruple_zeta": 28.1}, "triple_over_quadruple_in_%": 0.7}, {"distance_Å": 2.2, "r²SCAN_eV": {"double_zeta": 2.049, "triple_zeta": 1.967, "quadruple_zeta": 1.943}, "triple_over_quadruple_in_%": 1.2}], "against_VASP": {"about": "How close VASP's PAW files can come. These are other runs than those above: r²SCAN without spin and with Fermi smearing of 0.3 eV, for the pair and its atoms, so that both codes treat spin and occupations alike. The values are free energies. VASP had its PBE-made files, a cubic box of 11 Å and the stated cutoff. Its error is against PySCF with all electrons, and includes those of its frozen cores, its overlapping spheres, its cutoff and its box, and that of PySCF's basis. The box's reached 3.5% in tests with Cs, at 3 eV. VASP's error is given as a percentage only where the all-electron repulsion is over 3 eV. A null is a run that didn't converge or finish, as VASP's may not where its spheres overlap far.", "values": [{"distance_Å": 1.0, "all_electrons_eV": 190.8, "VASP_eV": {"Ga and Cs_sv at 400 eV": 143.3, "Ga_d and Cs_sv at 400 eV": 257.3, "Ga_sv_GW and Cs_sv_GW at 900 eV": 250.7}, "error_in_%": {"Ga and Cs_sv at 400 eV": -24.9, "Ga_d and Cs_sv at 400 eV": 34.8, "Ga_sv_GW and Cs_sv_GW at 900 eV": 31.4}}, {"distance_Å": 1.1, "all_electrons_eV": 125.7, "VASP_eV": {"Ga and Cs_sv at 400 eV": 110.1, "Ga_d and Cs_sv at 400 eV": 174.1, "Ga_sv_GW and Cs_sv_GW at 900 eV": 169.1}, "error_in_%": {"Ga and Cs_sv at 400 eV": -12.4, "Ga_d and Cs_sv at 400 eV": 38.5, "Ga_sv_GW and Cs_sv_GW at 900 eV": 34.5}}, {"distance_Å": 1.2, "all_electrons_eV": 85.24, "VASP_eV": {"Ga and Cs_sv at 400 eV": 83.4, "Ga_d and Cs_sv at 400 eV": 116.3, "Ga_sv_GW and Cs_sv_GW at 900 eV": 112.9}, "error_in_%": {"Ga and Cs_sv at 400 eV": -2.2, "Ga_d and Cs_sv at 400 eV": 36.5, "Ga_sv_GW and Cs_sv_GW at 900 eV": 32.4}}, {"distance_Å": 1.3, "all_electrons_eV": 58.87, "VASP_eV": {"Ga and Cs_sv at 400 eV": 62.17, "Ga_d and Cs_sv at 400 eV": 76.89, "Ga_sv_GW and Cs_sv_GW at 900 eV": 74.84}, "error_in_%": {"Ga and Cs_sv at 400 eV": 5.6, "Ga_d and Cs_sv at 400 eV": 30.6, "Ga_sv_GW and Cs_sv_GW at 900 eV": 27.1}}, {"distance_Å": 1.4, "all_electrons_eV": 41.05, "VASP_eV": {"Ga and Cs_sv at 400 eV": 45.59, "Ga_d and Cs_sv at 400 eV": 50.67, "Ga_sv_GW and Cs_sv_GW at 900 eV": 49.92}, "error_in_%": {"Ga and Cs_sv at 400 eV": 11.1, "Ga_d and Cs_sv at 400 eV": 23.4, "Ga_sv_GW and Cs_sv_GW at 900 eV": 21.6}}, {"distance_Å": 1.5, "all_electrons_eV": 28.79, "VASP_eV": {"Ga and Cs_sv at 400 eV": 32.93, "Ga_d and Cs_sv at 400 eV": 33.62, "Ga_sv_GW and Cs_sv_GW at 900 eV": 33.7}, "error_in_%": {"Ga and Cs_sv at 400 eV": 14.4, "Ga_d and Cs_sv at 400 eV": 16.8, "Ga_sv_GW and Cs_sv_GW at 900 eV": 17.1}}, {"distance_Å": 1.6, "all_electrons_eV": 20.28, "VASP_eV": {"Ga and Cs_sv at 400 eV": 23.5, "Ga_d and Cs_sv at 400 eV": 22.64, "Ga_sv_GW and Cs_sv_GW at 900 eV": 22.93}, "error_in_%": {"Ga and Cs_sv at 400 eV": 15.9, "Ga_d and Cs_sv at 400 eV": 11.6, "Ga_sv_GW and Cs_sv_GW at 900 eV": 13.1}}, {"distance_Å": 1.8, "all_electrons_eV": 10.17, "VASP_eV": {"Ga and Cs_sv at 400 eV": 11.74, "Ga_d and Cs_sv at 400 eV": 10.85, "Ga_sv_GW and Cs_sv_GW at 900 eV": 10.8}, "error_in_%": {"Ga and Cs_sv at 400 eV": 15.5, "Ga_d and Cs_sv at 400 eV": 6.7, "Ga_sv_GW and Cs_sv_GW at 900 eV": 6.2}}, {"distance_Å": 2.0, "all_electrons_eV": 5.098, "VASP_eV": {"Ga and Cs_sv at 400 eV": 5.8, "Ga_d and Cs_sv at 400 eV": 5.436, "Ga_sv_GW and Cs_sv_GW at 900 eV": 5.302}, "error_in_%": {"Ga and Cs_sv at 400 eV": 13.8, "Ga_d and Cs_sv at 400 eV": 6.6, "Ga_sv_GW and Cs_sv_GW at 900 eV": 4.0}}, {"distance_Å": 2.2, "all_electrons_eV": 2.46, "VASP_eV": {"Ga and Cs_sv at 400 eV": 2.8, "Ga_d and Cs_sv at 400 eV": 2.684, "Ga_sv_GW and Cs_sv_GW at 900 eV": 2.588}}]}, "run_times": ["a free atom's levels in PySCF, in r²SCAN and then Hartree–Fock, to choose its frozen core, 2 runs (1 atoms): 3 to 6 s each on 16 vCPUs (AMD EPYC).", "all-electron runs of a free atom in PySCF: a search of its configurations in r²SCAN, and then LDA, PBE0, ωB97M-V, Hartree–Fock, MP2 and CCSD(T), 2 runs (1 atoms): 23 to 43 s each on 16 vCPUs (AMD EPYC).", "all-electron runs of the pair at each distance in PySCF: a search of its configurations in r²SCAN, and then LDA, PBE0, ωB97M-V, Hartree–Fock, MP2 and CCSD(T) (2 atoms): 4,100 s on 32 vCPUs (Intel Xeon).", "a search of the pair's configurations, in all-electron Hartree–Fock in PySCF (2 atoms): 4,238 s on 16 vCPUs (AMD EPYC).", "all-electron r²SCAN single points without spin in PySCF, of the pair and its atoms (2 atoms): 182 s on 16 vCPUs (AMD EPYC)."]}